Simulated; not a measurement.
{"formula": "Cu3AsSe2S2", "space_group": "C2", "property": "electronic permittivity and Born charges", "method": {"name": "HSE06 perturbation theory, with the ions held, on the structure from r²SCAN", "program": "dft", "known_error": "In our tests of HSE06 on 19 crystals without moments, the electronic permittivity was typically 2% from the measured one, and at worst 35% too low."}, "notes": ["HSE06, or a U, can also open a gap in a crystal that is really a metal, and an insulator's response then doesn't apply to it.", "The structure's stability wasn't tested in HSE06.", "The remaining notes are on the crystal's structure and ground state.", "r²SCAN puts Cu's and Ag's filled d levels too high, so such a compound's gap is typically 0.6 to 1.1 eV too narrow, and can close."], "caution": "Some of these results are doubtful; see the notes after them.", "values": {"electronic_permittivity": null, "refractive_index": null, "principal_refractive_indices": null, "birefringence": null, "reflectance_below_the_gap": null, "electronic_polarisability_Å3_per_formula_unit": null, "electronic_permittivity_tensor": null, "born_charges_e": null}, "structure": {"cell": {"a": 12.012, "b": 5.402, "c": 5.421, "beta": 116.32}, "sites": [["Cu", "2a", 0, 0, 0], ["Cu", "4c", 0.2502, 0.4807, 0.2779], ["As", "2b", 0, 0.4658, 0.5], ["Se", "4c", 0.1302, 0.7299, 0.8806], ["S", "4c", 0.1252, 0.2283, 0.3742]], "relaxed_in": "r²SCAN", "starting_structure": "a calculated one from the Open Quantum Materials Database"}, "ground_state": {"method": "r²SCAN", "program": "dft", "energy_above_hull_meV_per_atom": 24, "magnetic_order": "none"}, "notes_on_the_results": {"notes": ["The numbers that follow are only as calculated, and are too unsure to count as results. The response to a field didn't converge with the k-points of our usual mesh, and no finer one was run.", "Electronic permittivity ε∞, with the ions held: 10.57 along b, and from 11.18 to 12.13 in the plane of a and c, with a mean of 11.29. Well below the gap and above the vibrations, the mean gives a refractive index of 3.360, and the birefringence is 0.231.", "Born charges in e, as means over directions: Cu1 +0.90 (principal values +0.75, +0.85 and +1.11), Cu2 +0.87 (principal values +0.54, +1.02 and +1.05), As +2.06, Se −0.99 (principal values −1.35, −1.02 and −0.58), S −1.37 (principal values −1.84, −1.33 and −0.93).", "The crystal has no gap in r²SCAN, and a separate run found one of 0.25 eV in HSE06.", "Where the gap without exact exchange is narrow or closed, as it is here, HSE06's electronic permittivity can be far off."]}, "run_times": {"this_property": ["HSE06 single point (8 atoms, 48 k-points): 25 s on 16 vCPUs (AMD EPYC).", "HSE06 DFPT permittivity and Born charges with their ground state (8 atoms, 48 k-points): 16 min on 16 vCPUs (AMD EPYC).", "Together these used 4.5 vCPU-hours."]}}